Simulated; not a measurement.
{"series": "the O vacancy in a stack of ZrO₂/SiO₂ on Si(001), by its depth at interface 3, the second interface of SiO₂ with ZrO₂", "what_changes": "its depth, and with it the local bonds and strain, and the potential of any built-in field, which in a glass is an accident of this small cell", "about": "These values are gathered from the members' own records, and the series may have further members that aren't given here. A pair of members is compared in the methods that have both. The methods disagree on it if two put it in opposite orders, each by more than any stated margin, and it's otherwise too close to tell if one is within that margin. Signs are counted likewise. A percentage is null where the mean size is within the margin. Agreement between methods doesn't show that they're right.", "quantities": [{"quantity": "the level +2/+1, in eV over the valence edge of Si", "methods_and_checks": ["Plane-wave PAW DFT, with waves that fade out about a cutoff of 510 eV and end at 561, the one k-point (¼, ¼, ¼) and 0.01 eV of Gaussian smearing. The meta-GGA r²SCAN and the screened hybrid HSE06 each relaxed all the atoms, at a fixed lattice. Each cell is a periodic stack of 200 to 350 atoms or so, and a charge's images are corrected for in a model of layered dielectrics. Each charge has the lowest form that a search found near that site with the charge kept at the defect. Where a level lies outside the stack's gap, one of its charges is only metastable, and may lie several eV over a form that gives its carrier to the bands. A layer's band edges are calculated apart, in the same functional on a k-mesh, and lined up by the potential at its inner atoms. They are the bulk material's, and lack a thin layer's confinement, though a monolayer's are those of the lone sheet. A crystal's have r²SCAN's shift from spin–orbit coupling, which nothing else has, and a glass's lie in the tails of its bands. Against 10 measured levels of dangling bonds at Si and SiC under SiO₂, HSE06 was 0.58 eV off on average (28% of the gap). That failed our check, as it did no better between like cases than predicting no change. On Si its +1/0 levels were on average 0.31 eV too low (28%), and its 0/−1 levels 0.13 eV too high (12%). On SiC those of a C adatom over a second-layer C, which may not be the measured centre, were 2.01 eV too high (62%). Against 46 measured levels of main-group defects in bulk crystals, placed in the middle of such stacks' channels, HSE06 gave a value for 43, and was 0.13 eV off on average (7% of the gap). That missed our marks, but beat predicting no change between like cases. Against 24 measured levels of transition metals placed likewise, HSE06 was 0.18 eV off on average (13% of the gap). That passed our check. Against 9 measured levels in insulators, which are less surely assigned, HSE06 gave a value for 7, and was 0.54 eV off on average (8% of the insulator's calculated gap), mostly too low. That missed our marks, but beat predicting no change between like cases. Against 36 measured valence offsets at insulators, HSE06 was 0.73 eV off on average (36% of their size), mostly too low. That missed our marks, but beat predicting no change between like cases. HSE06's isotropic hyperfine couplings were a median of 22% from 9 measured ones. That missed our marks, but beat predicting no change between like cases. No vacancy was annealed. An ionic glass can close up around an ionised one, so charge +2 may reach lower forms, which would raise its levels. In two bulk cells of amorphous IGZO, anneals gained 0.5 to 0.9 eV, though much of that may have been the glass's own ageing."], "members": [{"member": "4.7 Å into the amorphous ZrO₂ from interface 3, the second interface of SiO₂ with ZrO₂ (at O193, which was bonded to three Zr)", "note": "In HSE06 these two charges are never the lowest together. In HSE06's charge +2 every held start rebonded, so that the defect left the site at which it was made, or spread into the glass. A level to a charge that stayed includes that rearrangement, which needn't be undone when the carrier returns. In a cell of twice the area, charge −1 relaxed to other bonds, which is part of its change there.", "HSE06": 2.32, "HISS": 2.49, "TASK": 2.1}, {"member": "3.7 Å into the amorphous ZrO₂ from interface 3, the second interface of SiO₂ with ZrO₂ (at O247, which was bonded to three Zr)", "note": "In HSE06 these two charges are never the lowest together."}, {"member": "2.8 Å into the amorphous ZrO₂ from interface 3, the second interface of SiO₂ with ZrO₂ (at O146, which was bonded to four Zr)", "note": "In HSE06 these two charges are never the lowest together. In HSE06's charge +2 every held start rebonded, so that the defect left the site at which it was made, or spread into the glass. A level to a charge that stayed includes that rearrangement, which needn't be undone when the carrier returns.", "HSE06": 1.16, "HISS": 1.33, "TASK": 0.86}, {"member": "1.8 Å into the amorphous ZrO₂ from interface 3, the second interface of SiO₂ with ZrO₂ (at O226, which was bonded to three Zr)", "r²SCAN": 0.7}, {"member": "0.1 Å into the amorphous ZrO₂ from interface 3, the second interface of SiO₂ with ZrO₂ (at O235, which was bonded to two Zr and one Si)", "note": "In HSE06 these two charges are never the lowest together.", "HSE06": 1.1, "HISS": 1.25, "TASK": 0.92, "r²SCAN": 0.75}, {"member": "0.4 Å into the amorphous SiO₂ from interface 3, the second interface of SiO₂ with ZrO₂ (at O186, which was bonded to two Zr and one Si)", "note": "In HSE06 these two charges are never the lowest together. In a cell of twice the area, charge +1 relaxed to other bonds, which is part of its change there."}, {"member": "0.8 Å into the amorphous SiO₂ from interface 3, the second interface of SiO₂ with ZrO₂ (at O145, which was bonded to two Zr and one Si)", "note": "In HSE06 these two charges are never the lowest together. In r²SCAN charge 0 lies 0.70 eV lower, by its relaxation alone, once the defect has moved to a site nearby, which isn't counted here. A cell of twice the area moves HSE06's energy of charge +2 by -0.18 eV, so the values aren't converged to better than that.", "HSE06": 0.43, "HISS": 0.51, "TASK": 0.23, "r²SCAN": 0.1}, {"member": "1.7 Å into the amorphous SiO₂ from interface 3, the second interface of SiO₂ with ZrO₂ (at O209, which was bonded to two Si)", "note": "In HSE06 these two charges are never the lowest together. In charge +2 the atoms ended in different forms in HSE06 and r²SCAN, so part of their difference is one of structure. In HSE06's charge +2 the stack has rebonded well beyond the defect, and an atom over 5 Å away has moved by over 1 Å. Its energy and levels include that rearrangement. In HSE06's charge +2 the atoms that have moved or rebonded reach nearly or right across the cell, so that form may need its own periodic images. ", "r²SCAN": 0.8}, {"member": "2.3 Å into the amorphous SiO₂ from interface 3, the second interface of SiO₂ with ZrO₂ (at O223, which was bonded to two Si)", "note": "In HSE06 these two charges are never the lowest together. In HSE06's charge +2 the stack has rebonded well beyond the defect, and an atom over 5 Å away has moved by over 1 Å. Its energy and levels include that rearrangement. In HSE06's charge +2 the atoms that have moved or rebonded reach nearly or right across the cell, so that form may need its own periodic images. A cell of twice the area gave no check of it.", "HSE06": 0.8, "TASK": -0.05, "r²SCAN": 0.23}, {"member": "2.7 Å into the amorphous SiO₂ from interface 3, the second interface of SiO₂ with ZrO₂ (at O155, which was bonded to one Si and one Zr)", "note": "In HSE06 these atoms have left their sites in the clean stack, by up to 2.2 Å: in charge +2, O110 and O113. The energies and levels of such a charge include that rearrangement. In charge +2 the atoms ended in different forms in HSE06 and r²SCAN, so part of their difference is one of structure.", "r²SCAN": 0.02}]}, {"quantity": "the level +1/0, in eV over the valence edge of Si", "methods_and_checks": ["Plane-wave PAW DFT, with waves that fade out about a cutoff of 510 eV and end at 561, the one k-point (¼, ¼, ¼) and 0.01 eV of Gaussian smearing. The meta-GGA r²SCAN and the screened hybrid HSE06 each relaxed all the atoms, at a fixed lattice. Each cell is a periodic stack of 200 to 350 atoms or so, and a charge's images are corrected for in a model of layered dielectrics. Each charge has the lowest form that a search found near that site with the charge kept at the defect. Where a level lies outside the stack's gap, one of its charges is only metastable, and may lie several eV over a form that gives its carrier to the bands. A layer's band edges are calculated apart, in the same functional on a k-mesh, and lined up by the potential at its inner atoms. They are the bulk material's, and lack a thin layer's confinement, though a monolayer's are those of the lone sheet. A crystal's have r²SCAN's shift from spin–orbit coupling, which nothing else has, and a glass's lie in the tails of its bands. Against 10 measured levels of dangling bonds at Si and SiC under SiO₂, HSE06 was 0.58 eV off on average (28% of the gap). That failed our check, as it did no better between like cases than predicting no change. On Si its +1/0 levels were on average 0.31 eV too low (28%), and its 0/−1 levels 0.13 eV too high (12%). On SiC those of a C adatom over a second-layer C, which may not be the measured centre, were 2.01 eV too high (62%). Against 46 measured levels of main-group defects in bulk crystals, placed in the middle of such stacks' channels, HSE06 gave a value for 43, and was 0.13 eV off on average (7% of the gap). That missed our marks, but beat predicting no change between like cases. Against 24 measured levels of transition metals placed likewise, HSE06 was 0.18 eV off on average (13% of the gap). That passed our check. Against 9 measured levels in insulators, which are less surely assigned, HSE06 gave a value for 7, and was 0.54 eV off on average (8% of the insulator's calculated gap), mostly too low. That missed our marks, but beat predicting no change between like cases. Against 36 measured valence offsets at insulators, HSE06 was 0.73 eV off on average (36% of their size), mostly too low. That missed our marks, but beat predicting no change between like cases. HSE06's isotropic hyperfine couplings were a median of 22% from 9 measured ones. That missed our marks, but beat predicting no change between like cases. No vacancy was annealed. An ionic glass can close up around an ionised one, so charge +2 may reach lower forms, which would raise its levels. In two bulk cells of amorphous IGZO, anneals gained 0.5 to 0.9 eV, though much of that may have been the glass's own ageing."], "members": [{"member": "4.7 Å into the amorphous ZrO₂ from interface 3, the second interface of SiO₂ with ZrO₂ (at O193, which was bonded to three Zr)", "note": "In HSE06 these two charges are never the lowest together. In HSE06's charge +2 every held start rebonded, so that the defect left the site at which it was made, or spread into the glass. A level to a charge that stayed includes that rearrangement, which needn't be undone when the carrier returns. In a cell of twice the area, charge −1 relaxed to other bonds, which is part of its change there.", "HISS": 0.66, "TASK": 0.47, "r²SCAN": 0.32}, {"member": "3.7 Å into the amorphous ZrO₂ from interface 3, the second interface of SiO₂ with ZrO₂ (at O247, which was bonded to three Zr)", "note": "In HSE06 these two charges are never the lowest together.", "HSE06": 0.57, "TASK": 0.43, "r²SCAN": 0.35}, {"member": "2.8 Å into the amorphous ZrO₂ from interface 3, the second interface of SiO₂ with ZrO₂ (at O146, which was bonded to four Zr)", "note": "In HSE06 these two charges are never the lowest together. In HSE06's charge +2 every held start rebonded, so that the defect left the site at which it was made, or spread into the glass. A level to a charge that stayed includes that rearrangement, which needn't be undone when the carrier returns.", "HSE06": 0.38, "TASK": 0.26, "r²SCAN": 0.15}, {"member": "1.8 Å into the amorphous ZrO₂ from interface 3, the second interface of SiO₂ with ZrO₂ (at O226, which was bonded to three Zr)", "HSE06": 1.29, "HISS": 1.45, "TASK": 1.11, "r²SCAN": 1.03}, {"member": "0.1 Å into the amorphous ZrO₂ from interface 3, the second interface of SiO₂ with ZrO₂ (at O235, which was bonded to two Zr and one Si)", "note": "In HSE06 these two charges are never the lowest together.", "HISS": -0.55, "TASK": -0.76}, {"member": "0.1 Å into the amorphous SiO₂ from interface 3, the second interface of SiO₂ with ZrO₂ (at O184, which was bonded to three Zr)", "HSE06": 0.43, "HISS": 0.6, "TASK": 0.35, "r²SCAN": 0.19}, {"member": "0.4 Å into the amorphous SiO₂ from interface 3, the second interface of SiO₂ with ZrO₂ (at O186, which was bonded to two Zr and one Si)", "note": "In HSE06 these two charges are never the lowest together. In a cell of twice the area, charge +1 relaxed to other bonds, which is part of its change there."}, {"member": "0.8 Å into the amorphous SiO₂ from interface 3, the second interface of SiO₂ with ZrO₂ (at O145, which was bonded to two Zr and one Si)", "note": "In HSE06 these two charges are never the lowest together. In r²SCAN charge 0 lies 0.70 eV lower, by its relaxation alone, once the defect has moved to a site nearby, which isn't counted here. A cell of twice the area moves HSE06's energy of charge +2 by -0.18 eV, so the values aren't converged to better than that.", "HSE06": 0.34, "HISS": 0.64, "r²SCAN": 0.01}, {"member": "1.7 Å into the amorphous SiO₂ from interface 3, the second interface of SiO₂ with ZrO₂ (at O209, which was bonded to two Si)", "note": "In HSE06 these two charges are never the lowest together. In charge +2 the atoms ended in different forms in HSE06 and r²SCAN, so part of their difference is one of structure. In HSE06's charge +2 the stack has rebonded well beyond the defect, and an atom over 5 Å away has moved by over 1 Å. Its energy and levels include that rearrangement. In HSE06's charge +2 the atoms that have moved or rebonded reach nearly or right across the cell, so that form may need its own periodic images. ", "HSE06": -0.96, "HISS": -0.77, "r²SCAN": -1.24}, {"member": "2.3 Å into the amorphous SiO₂ from interface 3, the second interface of SiO₂ with ZrO₂ (at O223, which was bonded to two Si)", "note": "In HSE06 these two charges are never the lowest together. In HSE06's charge +2 the stack has rebonded well beyond the defect, and an atom over 5 Å away has moved by over 1 Å. Its energy and levels include that rearrangement. In HSE06's charge +2 the atoms that have moved or rebonded reach nearly or right across the cell, so that form may need its own periodic images. A cell of twice the area gave no check of it."}, {"member": "2.7 Å into the amorphous SiO₂ from interface 3, the second interface of SiO₂ with ZrO₂ (at O155, which was bonded to one Si and one Zr)", "note": "In HSE06 these atoms have left their sites in the clean stack, by up to 2.2 Å: in charge +2, O110 and O113. The energies and levels of such a charge include that rearrangement. In charge +2 the atoms ended in different forms in HSE06 and r²SCAN, so part of their difference is one of structure.", "HISS": 0.66, "TASK": 0.24, "r²SCAN": 0.22}]}, {"quantity": "the level 0/−1, in eV over the valence edge of Si", "methods_and_checks": ["Plane-wave PAW DFT, with waves that fade out about a cutoff of 510 eV and end at 561, the one k-point (¼, ¼, ¼) and 0.01 eV of Gaussian smearing. The meta-GGA r²SCAN and the screened hybrid HSE06 each relaxed all the atoms, at a fixed lattice. Each cell is a periodic stack of 200 to 350 atoms or so, and a charge's images are corrected for in a model of layered dielectrics. Each charge has the lowest form that a search found near that site with the charge kept at the defect. Where a level lies outside the stack's gap, one of its charges is only metastable, and may lie several eV over a form that gives its carrier to the bands. A layer's band edges are calculated apart, in the same functional on a k-mesh, and lined up by the potential at its inner atoms. They are the bulk material's, and lack a thin layer's confinement, though a monolayer's are those of the lone sheet. A crystal's have r²SCAN's shift from spin–orbit coupling, which nothing else has, and a glass's lie in the tails of its bands. Against 10 measured levels of dangling bonds at Si and SiC under SiO₂, HSE06 was 0.58 eV off on average (28% of the gap). That failed our check, as it did no better between like cases than predicting no change. On Si its +1/0 levels were on average 0.31 eV too low (28%), and its 0/−1 levels 0.13 eV too high (12%). On SiC those of a C adatom over a second-layer C, which may not be the measured centre, were 2.01 eV too high (62%). Against 46 measured levels of main-group defects in bulk crystals, placed in the middle of such stacks' channels, HSE06 gave a value for 43, and was 0.13 eV off on average (7% of the gap). That missed our marks, but beat predicting no change between like cases. Against 24 measured levels of transition metals placed likewise, HSE06 was 0.18 eV off on average (13% of the gap). That passed our check. Against 9 measured levels in insulators, which are less surely assigned, HSE06 gave a value for 7, and was 0.54 eV off on average (8% of the insulator's calculated gap), mostly too low. That missed our marks, but beat predicting no change between like cases. Against 36 measured valence offsets at insulators, HSE06 was 0.73 eV off on average (36% of their size), mostly too low. That missed our marks, but beat predicting no change between like cases. HSE06's isotropic hyperfine couplings were a median of 22% from 9 measured ones. That missed our marks, but beat predicting no change between like cases. No vacancy was annealed. An ionic glass can close up around an ionised one, so charge +2 may reach lower forms, which would raise its levels. In two bulk cells of amorphous IGZO, anneals gained 0.5 to 0.9 eV, though much of that may have been the glass's own ageing."], "members": [{"member": "4.7 Å into the amorphous ZrO₂ from interface 3, the second interface of SiO₂ with ZrO₂ (at O193, which was bonded to three Zr)", "note": "In HSE06 these two charges are never the lowest together. In HSE06's charge +2 every held start rebonded, so that the defect left the site at which it was made, or spread into the glass. A level to a charge that stayed includes that rearrangement, which needn't be undone when the carrier returns. In a cell of twice the area, charge −1 relaxed to other bonds, which is part of its change there.", "TASK": 0.91}, {"member": "0.8 Å into the amorphous SiO₂ from interface 3, the second interface of SiO₂ with ZrO₂ (at O145, which was bonded to two Zr and one Si)", "note": "In r²SCAN charge 0 lies 0.70 eV lower, by its relaxation alone, once the defect has moved to a site nearby, which isn't counted here. A cell of twice the area moves HSE06's energy of charge +2 by -0.18 eV, so the values aren't converged to better than that.", "HSE06": 1.36, "HISS": 1.57, "r²SCAN": 1.03}]}, {"quantity": "the formation energy of charge +2, in eV, with atoms exchanged with their elements and the Fermi level at the valence edge of Si", "methods_and_checks": ["Plane-wave PAW DFT, with waves that fade out about a cutoff of 510 eV and end at 561, the one k-point (¼, ¼, ¼) and 0.01 eV of Gaussian smearing. The meta-GGA r²SCAN and the screened hybrid HSE06 each relaxed all the atoms, at a fixed lattice. Each cell is a periodic stack of 200 to 350 atoms or so, and a charge's images are corrected for in a model of layered dielectrics. Each charge has the lowest form that a search found near that site with the charge kept at the defect. Where a level lies outside the stack's gap, one of its charges is only metastable, and may lie several eV over a form that gives its carrier to the bands. A layer's band edges are calculated apart, in the same functional on a k-mesh, and lined up by the potential at its inner atoms. They are the bulk material's, and lack a thin layer's confinement, though a monolayer's are those of the lone sheet. A crystal's have r²SCAN's shift from spin–orbit coupling, which nothing else has, and a glass's lie in the tails of its bands. Against 10 measured levels of dangling bonds at Si and SiC under SiO₂, HSE06 was 0.58 eV off on average (28% of the gap). That failed our check, as it did no better between like cases than predicting no change. On Si its +1/0 levels were on average 0.31 eV too low (28%), and its 0/−1 levels 0.13 eV too high (12%). On SiC those of a C adatom over a second-layer C, which may not be the measured centre, were 2.01 eV too high (62%). Against 46 measured levels of main-group defects in bulk crystals, placed in the middle of such stacks' channels, HSE06 gave a value for 43, and was 0.13 eV off on average (7% of the gap). That missed our marks, but beat predicting no change between like cases. Against 24 measured levels of transition metals placed likewise, HSE06 was 0.18 eV off on average (13% of the gap). That passed our check. Against 9 measured levels in insulators, which are less surely assigned, HSE06 gave a value for 7, and was 0.54 eV off on average (8% of the insulator's calculated gap), mostly too low. That missed our marks, but beat predicting no change between like cases. Against 36 measured valence offsets at insulators, HSE06 was 0.73 eV off on average (36% of their size), mostly too low. That missed our marks, but beat predicting no change between like cases. HSE06's isotropic hyperfine couplings were a median of 22% from 9 measured ones. That missed our marks, but beat predicting no change between like cases. No vacancy was annealed. An ionic glass can close up around an ionised one, so charge +2 may reach lower forms, which would raise its levels. In two bulk cells of amorphous IGZO, anneals gained 0.5 to 0.9 eV, though much of that may have been the glass's own ageing."], "members": [{"member": "4.7 Å into the amorphous ZrO₂ from interface 3, the second interface of SiO₂ with ZrO₂ (at O193, which was bonded to three Zr)", "note": "In HSE06's charge +2 every held start rebonded, so that the defect left the site at which it was made, or spread into the glass. A level to a charge that stayed includes that rearrangement, which needn't be undone when the carrier returns. In a cell of twice the area, charge −1 relaxed to other bonds, which is part of its change there.", "HSE06": 3.5, "HISS": 3.57}, {"member": "3.7 Å into the amorphous ZrO₂ from interface 3, the second interface of SiO₂ with ZrO₂ (at O247, which was bonded to three Zr)", "HSE06": 4.9, "HISS": 5.05}, {"member": "2.8 Å into the amorphous ZrO₂ from interface 3, the second interface of SiO₂ with ZrO₂ (at O146, which was bonded to four Zr)", "note": "In HSE06's charge +2 every held start rebonded, so that the defect left the site at which it was made, or spread into the glass. A level to a charge that stayed includes that rearrangement, which needn't be undone when the carrier returns.", "HSE06": 4.47, "HISS": 4.59}, {"member": "1.8 Å into the amorphous ZrO₂ from interface 3, the second interface of SiO₂ with ZrO₂ (at O226, which was bonded to three Zr)", "HSE06": 4.19, "HISS": 4.3, "r²SCAN": 4.98}, {"member": "0.1 Å into the amorphous ZrO₂ from interface 3, the second interface of SiO₂ with ZrO₂ (at O235, which was bonded to two Zr and one Si)", "HSE06": 5.0, "HISS": 5.14, "r²SCAN": 5.75}, {"member": "0.4 Å into the amorphous SiO₂ from interface 3, the second interface of SiO₂ with ZrO₂ (at O186, which was bonded to two Zr and one Si)", "note": "In a cell of twice the area, charge +1 relaxed to other bonds, which is part of its change there.", "HSE06": 5.67, "HISS": 5.78, "r²SCAN": 6.43}, {"member": "0.8 Å into the amorphous SiO₂ from interface 3, the second interface of SiO₂ with ZrO₂ (at O145, which was bonded to two Zr and one Si)", "note": "In r²SCAN charge 0 lies 0.70 eV lower, by its relaxation alone, once the defect has moved to a site nearby, which isn't counted here. A cell of twice the area moves HSE06's energy of charge +2 by -0.18 eV, so the values aren't converged to better than that.", "HSE06": 5.21, "HISS": 5.29, "r²SCAN": 6.08}, {"member": "1.7 Å into the amorphous SiO₂ from interface 3, the second interface of SiO₂ with ZrO₂ (at O209, which was bonded to two Si)", "note": "In charge +2 the atoms ended in different forms in HSE06 and r²SCAN, so part of their difference is one of structure. In HSE06's charge +2 the stack has rebonded well beyond the defect, and an atom over 5 Å away has moved by over 1 Å. Its energy and levels include that rearrangement. In HSE06's charge +2 the atoms that have moved or rebonded reach nearly or right across the cell, so that form may need its own periodic images. ", "HSE06": 5.48, "HISS": 5.58, "r²SCAN": 6.37}, {"member": "2.3 Å into the amorphous SiO₂ from interface 3, the second interface of SiO₂ with ZrO₂ (at O223, which was bonded to two Si)", "note": "In HSE06's charge +2 the stack has rebonded well beyond the defect, and an atom over 5 Å away has moved by over 1 Å. Its energy and levels include that rearrangement. In HSE06's charge +2 the atoms that have moved or rebonded reach nearly or right across the cell, so that form may need its own periodic images. A cell of twice the area gave no check of it.", "HSE06": 5.84, "HISS": 5.85, "r²SCAN": 6.82}, {"member": "2.7 Å into the amorphous SiO₂ from interface 3, the second interface of SiO₂ with ZrO₂ (at O155, which was bonded to one Si and one Zr)", "note": "In HSE06 these atoms have left their sites in the clean stack, by up to 2.2 Å: in charge +2, O110 and O113. The energies and levels of such a charge include that rearrangement. In charge +2 the atoms ended in different forms in HSE06 and r²SCAN, so part of their difference is one of structure.", "HSE06": 5.41, "HISS": 5.57, "r²SCAN": 6.12}], "agreement": {"margin": 0.05, "all methods": {"on_each_member's_sign": {"agree": 10, "disagree": 0}, "on_each_pair's_order": {"agree": 43, "disagree": 0, "too_close_to_tell": 2}}, "HISS against HSE06": {"on_each_member's_sign": {"agree": 10, "disagree": 0}, "on_each_pair's_order": {"agree": 44, "disagree": 0, "too_close_to_tell": 1}, "mean_difference": 0.105, "mean_absolute_difference_as_percent_of_the_mean_size": 2.1, "mean_absolute_difference_in_changes_between_members_as_percent_of_their_mean_size": 5.9}, "r²SCAN against HSE06": {"on_each_member's_sign": {"agree": 7, "disagree": 0}, "on_each_pair's_order": {"agree": 20, "disagree": 0, "too_close_to_tell": 1}, "mean_difference": 0.821, "mean_absolute_difference_as_percent_of_the_mean_size": 15.6, "mean_absolute_difference_in_changes_between_members_as_percent_of_their_mean_size": 18.3}}}, {"quantity": "the formation energy of charge +1, in eV, with atoms exchanged with their elements and the Fermi level at the valence edge of Si", "methods_and_checks": ["Plane-wave PAW DFT, with waves that fade out about a cutoff of 510 eV and end at 561, the one k-point (¼, ¼, ¼) and 0.01 eV of Gaussian smearing. The meta-GGA r²SCAN and the screened hybrid HSE06 each relaxed all the atoms, at a fixed lattice. Each cell is a periodic stack of 200 to 350 atoms or so, and a charge's images are corrected for in a model of layered dielectrics. Each charge has the lowest form that a search found near that site with the charge kept at the defect. Where a level lies outside the stack's gap, one of its charges is only metastable, and may lie several eV over a form that gives its carrier to the bands. A layer's band edges are calculated apart, in the same functional on a k-mesh, and lined up by the potential at its inner atoms. They are the bulk material's, and lack a thin layer's confinement, though a monolayer's are those of the lone sheet. A crystal's have r²SCAN's shift from spin–orbit coupling, which nothing else has, and a glass's lie in the tails of its bands. Against 10 measured levels of dangling bonds at Si and SiC under SiO₂, HSE06 was 0.58 eV off on average (28% of the gap). That failed our check, as it did no better between like cases than predicting no change. On Si its +1/0 levels were on average 0.31 eV too low (28%), and its 0/−1 levels 0.13 eV too high (12%). On SiC those of a C adatom over a second-layer C, which may not be the measured centre, were 2.01 eV too high (62%). Against 46 measured levels of main-group defects in bulk crystals, placed in the middle of such stacks' channels, HSE06 gave a value for 43, and was 0.13 eV off on average (7% of the gap). That missed our marks, but beat predicting no change between like cases. Against 24 measured levels of transition metals placed likewise, HSE06 was 0.18 eV off on average (13% of the gap). That passed our check. Against 9 measured levels in insulators, which are less surely assigned, HSE06 gave a value for 7, and was 0.54 eV off on average (8% of the insulator's calculated gap), mostly too low. That missed our marks, but beat predicting no change between like cases. Against 36 measured valence offsets at insulators, HSE06 was 0.73 eV off on average (36% of their size), mostly too low. That missed our marks, but beat predicting no change between like cases. HSE06's isotropic hyperfine couplings were a median of 22% from 9 measured ones. That missed our marks, but beat predicting no change between like cases. No vacancy was annealed. An ionic glass can close up around an ionised one, so charge +2 may reach lower forms, which would raise its levels. In two bulk cells of amorphous IGZO, anneals gained 0.5 to 0.9 eV, though much of that may have been the glass's own ageing."], "members": [{"member": "4.7 Å into the amorphous ZrO₂ from interface 3, the second interface of SiO₂ with ZrO₂ (at O193, which was bonded to three Zr)", "note": "In HSE06's charge +2 every held start rebonded, so that the defect left the site at which it was made, or spread into the glass. A level to a charge that stayed includes that rearrangement, which needn't be undone when the carrier returns. In a cell of twice the area, charge −1 relaxed to other bonds, which is part of its change there.", "HSE06": 5.82, "HISS": 6.05, "r²SCAN": 6.23}, {"member": "3.7 Å into the amorphous ZrO₂ from interface 3, the second interface of SiO₂ with ZrO₂ (at O247, which was bonded to three Zr)", "HSE06": 5.52, "HISS": 5.73, "r²SCAN": 5.94}, {"member": "2.8 Å into the amorphous ZrO₂ from interface 3, the second interface of SiO₂ with ZrO₂ (at O146, which was bonded to four Zr)", "note": "In HSE06's charge +2 every held start rebonded, so that the defect left the site at which it was made, or spread into the glass. A level to a charge that stayed includes that rearrangement, which needn't be undone when the carrier returns.", "HSE06": 5.63, "HISS": 5.91, "r²SCAN": 6.08}, {"member": "1.8 Å into the amorphous ZrO₂ from interface 3, the second interface of SiO₂ with ZrO₂ (at O226, which was bonded to three Zr)", "HSE06": 5.24, "HISS": 5.43, "r²SCAN": 5.69}, {"member": "0.1 Å into the amorphous ZrO₂ from interface 3, the second interface of SiO₂ with ZrO₂ (at O235, which was bonded to two Zr and one Si)", "HSE06": 6.1, "HISS": 6.39, "r²SCAN": 6.5}, {"member": "0.1 Å into the amorphous SiO₂ from interface 3, the second interface of SiO₂ with ZrO₂ (at O184, which was bonded to three Zr)", "HSE06": 5.29, "HISS": 5.48, "r²SCAN": 5.72}, {"member": "0.4 Å into the amorphous SiO₂ from interface 3, the second interface of SiO₂ with ZrO₂ (at O186, which was bonded to two Zr and one Si)", "note": "In a cell of twice the area, charge +1 relaxed to other bonds, which is part of its change there."}, {"member": "0.8 Å into the amorphous SiO₂ from interface 3, the second interface of SiO₂ with ZrO₂ (at O145, which was bonded to two Zr and one Si)", "note": "In r²SCAN charge 0 lies 0.70 eV lower, by its relaxation alone, once the defect has moved to a site nearby, which isn't counted here. A cell of twice the area moves HSE06's energy of charge +2 by -0.18 eV, so the values aren't converged to better than that.", "HSE06": 5.64, "HISS": 5.8, "r²SCAN": 6.17}, {"member": "1.7 Å into the amorphous SiO₂ from interface 3, the second interface of SiO₂ with ZrO₂ (at O209, which was bonded to two Si)", "note": "In charge +2 the atoms ended in different forms in HSE06 and r²SCAN, so part of their difference is one of structure. In HSE06's charge +2 the stack has rebonded well beyond the defect, and an atom over 5 Å away has moved by over 1 Å. Its energy and levels include that rearrangement. In HSE06's charge +2 the atoms that have moved or rebonded reach nearly or right across the cell, so that form may need its own periodic images. ", "HSE06": 6.74, "HISS": 7.0, "r²SCAN": 7.17}, {"member": "2.3 Å into the amorphous SiO₂ from interface 3, the second interface of SiO₂ with ZrO₂ (at O223, which was bonded to two Si)", "note": "In HSE06's charge +2 the stack has rebonded well beyond the defect, and an atom over 5 Å away has moved by over 1 Å. Its energy and levels include that rearrangement. In HSE06's charge +2 the atoms that have moved or rebonded reach nearly or right across the cell, so that form may need its own periodic images. A cell of twice the area gave no check of it.", "HSE06": 6.64, "HISS": 6.84, "r²SCAN": 7.05}, {"member": "2.7 Å into the amorphous SiO₂ from interface 3, the second interface of SiO₂ with ZrO₂ (at O155, which was bonded to one Si and one Zr)", "note": "In HSE06 these atoms have left their sites in the clean stack, by up to 2.2 Å: in charge +2, O110 and O113. The energies and levels of such a charge include that rearrangement. In charge +2 the atoms ended in different forms in HSE06 and r²SCAN, so part of their difference is one of structure.", "HSE06": 5.78, "HISS": 5.96, "r²SCAN": 6.15}]}, {"quantity": "the formation energy of charge 0, in eV, with atoms exchanged with their elements", "methods_and_checks": ["Plane-wave PAW DFT, with waves that fade out about a cutoff of 510 eV and end at 561, the one k-point (¼, ¼, ¼) and 0.01 eV of Gaussian smearing. The meta-GGA r²SCAN and the screened hybrid HSE06 each relaxed all the atoms, at a fixed lattice. Each cell is a periodic stack of 200 to 350 atoms or so, and a charge's images are corrected for in a model of layered dielectrics. Each charge has the lowest form that a search found near that site with the charge kept at the defect. Where a level lies outside the stack's gap, one of its charges is only metastable, and may lie several eV over a form that gives its carrier to the bands. A layer's band edges are calculated apart, in the same functional on a k-mesh, and lined up by the potential at its inner atoms. They are the bulk material's, and lack a thin layer's confinement, though a monolayer's are those of the lone sheet. A crystal's have r²SCAN's shift from spin–orbit coupling, which nothing else has, and a glass's lie in the tails of its bands. Against 10 measured levels of dangling bonds at Si and SiC under SiO₂, HSE06 was 0.58 eV off on average (28% of the gap). That failed our check, as it did no better between like cases than predicting no change. On Si its +1/0 levels were on average 0.31 eV too low (28%), and its 0/−1 levels 0.13 eV too high (12%). On SiC those of a C adatom over a second-layer C, which may not be the measured centre, were 2.01 eV too high (62%). Against 46 measured levels of main-group defects in bulk crystals, placed in the middle of such stacks' channels, HSE06 gave a value for 43, and was 0.13 eV off on average (7% of the gap). That missed our marks, but beat predicting no change between like cases. Against 24 measured levels of transition metals placed likewise, HSE06 was 0.18 eV off on average (13% of the gap). That passed our check. Against 9 measured levels in insulators, which are less surely assigned, HSE06 gave a value for 7, and was 0.54 eV off on average (8% of the insulator's calculated gap), mostly too low. That missed our marks, but beat predicting no change between like cases. Against 36 measured valence offsets at insulators, HSE06 was 0.73 eV off on average (36% of their size), mostly too low. That missed our marks, but beat predicting no change between like cases. HSE06's isotropic hyperfine couplings were a median of 22% from 9 measured ones. That missed our marks, but beat predicting no change between like cases. No vacancy was annealed. An ionic glass can close up around an ionised one, so charge +2 may reach lower forms, which would raise its levels. In two bulk cells of amorphous IGZO, anneals gained 0.5 to 0.9 eV, though much of that may have been the glass's own ageing."], "members": [{"member": "4.7 Å into the amorphous ZrO₂ from interface 3, the second interface of SiO₂ with ZrO₂ (at O193, which was bonded to three Zr)", "note": "In HSE06's charge +2 every held start rebonded, so that the defect left the site at which it was made, or spread into the glass. A level to a charge that stayed includes that rearrangement, which needn't be undone when the carrier returns. In a cell of twice the area, charge −1 relaxed to other bonds, which is part of its change there.", "HSE06": 6.34, "r²SCAN": 6.55}, {"member": "3.7 Å into the amorphous ZrO₂ from interface 3, the second interface of SiO₂ with ZrO₂ (at O247, which was bonded to three Zr)", "HSE06": 6.09, "HISS": 6.47, "r²SCAN": 6.29}, {"member": "2.8 Å into the amorphous ZrO₂ from interface 3, the second interface of SiO₂ with ZrO₂ (at O146, which was bonded to four Zr)", "note": "In HSE06's charge +2 every held start rebonded, so that the defect left the site at which it was made, or spread into the glass. A level to a charge that stayed includes that rearrangement, which needn't be undone when the carrier returns.", "HSE06": 6.01, "HISS": 6.46, "r²SCAN": 6.23}, {"member": "1.8 Å into the amorphous ZrO₂ from interface 3, the second interface of SiO₂ with ZrO₂ (at O226, which was bonded to three Zr)", "HSE06": 6.53, "HISS": 6.88, "r²SCAN": 6.71}, {"member": "1.0 Å into the amorphous ZrO₂ from interface 3, the second interface of SiO₂ with ZrO₂ (at O159, which was bonded to two Zr and one Si)", "HSE06": 5.89, "HISS": 6.37, "r²SCAN": 6.1}, {"member": "0.1 Å into the amorphous ZrO₂ from interface 3, the second interface of SiO₂ with ZrO₂ (at O235, which was bonded to two Zr and one Si)", "HSE06": 5.37, "HISS": 5.84, "r²SCAN": 5.56}, {"member": "0.1 Å into the amorphous SiO₂ from interface 3, the second interface of SiO₂ with ZrO₂ (at O184, which was bonded to three Zr)", "HSE06": 5.72, "HISS": 6.09, "r²SCAN": 5.92}, {"member": "0.4 Å into the amorphous SiO₂ from interface 3, the second interface of SiO₂ with ZrO₂ (at O186, which was bonded to two Zr and one Si)", "note": "In a cell of twice the area, charge +1 relaxed to other bonds, which is part of its change there.", "HSE06": 5.46, "HISS": 5.9, "r²SCAN": 5.66}, {"member": "0.8 Å into the amorphous SiO₂ from interface 3, the second interface of SiO₂ with ZrO₂ (at O145, which was bonded to two Zr and one Si)", "note": "In r²SCAN charge 0 lies 0.70 eV lower, by its relaxation alone, once the defect has moved to a site nearby, which isn't counted here. A cell of twice the area moves HSE06's energy of charge +2 by -0.18 eV, so the values aren't converged to better than that.", "HSE06": 5.97, "HISS": 6.44, "r²SCAN": 6.18}, {"member": "1.7 Å into the amorphous SiO₂ from interface 3, the second interface of SiO₂ with ZrO₂ (at O209, which was bonded to two Si)", "note": "In charge +2 the atoms ended in different forms in HSE06 and r²SCAN, so part of their difference is one of structure. In HSE06's charge +2 the stack has rebonded well beyond the defect, and an atom over 5 Å away has moved by over 1 Å. Its energy and levels include that rearrangement. In HSE06's charge +2 the atoms that have moved or rebonded reach nearly or right across the cell, so that form may need its own periodic images. ", "HSE06": 5.78, "HISS": 6.23, "r²SCAN": 5.93}, {"member": "2.3 Å into the amorphous SiO₂ from interface 3, the second interface of SiO₂ with ZrO₂ (at O223, which was bonded to two Si)", "note": "In HSE06's charge +2 the stack has rebonded well beyond the defect, and an atom over 5 Å away has moved by over 1 Å. Its energy and levels include that rearrangement. In HSE06's charge +2 the atoms that have moved or rebonded reach nearly or right across the cell, so that form may need its own periodic images. A cell of twice the area gave no check of it.", "HSE06": 5.64, "HISS": 6.05, "r²SCAN": 5.77}, {"member": "2.7 Å into the amorphous SiO₂ from interface 3, the second interface of SiO₂ with ZrO₂ (at O155, which was bonded to one Si and one Zr)", "note": "In HSE06 these atoms have left their sites in the clean stack, by up to 2.2 Å: in charge +2, O110 and O113. The energies and levels of such a charge include that rearrangement. In charge +2 the atoms ended in different forms in HSE06 and r²SCAN, so part of their difference is one of structure.", "HSE06": 6.2, "HISS": 6.62, "r²SCAN": 6.37}]}, {"quantity": "the formation energy of charge −1, in eV, with atoms exchanged with their elements and the Fermi level at the valence edge of Si", "methods_and_checks": ["Plane-wave PAW DFT, with waves that fade out about a cutoff of 510 eV and end at 561, the one k-point (¼, ¼, ¼) and 0.01 eV of Gaussian smearing. The meta-GGA r²SCAN and the screened hybrid HSE06 each relaxed all the atoms, at a fixed lattice. Each cell is a periodic stack of 200 to 350 atoms or so, and a charge's images are corrected for in a model of layered dielectrics. Each charge has the lowest form that a search found near that site with the charge kept at the defect. Where a level lies outside the stack's gap, one of its charges is only metastable, and may lie several eV over a form that gives its carrier to the bands. A layer's band edges are calculated apart, in the same functional on a k-mesh, and lined up by the potential at its inner atoms. They are the bulk material's, and lack a thin layer's confinement, though a monolayer's are those of the lone sheet. A crystal's have r²SCAN's shift from spin–orbit coupling, which nothing else has, and a glass's lie in the tails of its bands. Against 10 measured levels of dangling bonds at Si and SiC under SiO₂, HSE06 was 0.58 eV off on average (28% of the gap). That failed our check, as it did no better between like cases than predicting no change. On Si its +1/0 levels were on average 0.31 eV too low (28%), and its 0/−1 levels 0.13 eV too high (12%). On SiC those of a C adatom over a second-layer C, which may not be the measured centre, were 2.01 eV too high (62%). Against 46 measured levels of main-group defects in bulk crystals, placed in the middle of such stacks' channels, HSE06 gave a value for 43, and was 0.13 eV off on average (7% of the gap). That missed our marks, but beat predicting no change between like cases. Against 24 measured levels of transition metals placed likewise, HSE06 was 0.18 eV off on average (13% of the gap). That passed our check. Against 9 measured levels in insulators, which are less surely assigned, HSE06 gave a value for 7, and was 0.54 eV off on average (8% of the insulator's calculated gap), mostly too low. That missed our marks, but beat predicting no change between like cases. Against 36 measured valence offsets at insulators, HSE06 was 0.73 eV off on average (36% of their size), mostly too low. That missed our marks, but beat predicting no change between like cases. HSE06's isotropic hyperfine couplings were a median of 22% from 9 measured ones. That missed our marks, but beat predicting no change between like cases. No vacancy was annealed. An ionic glass can close up around an ionised one, so charge +2 may reach lower forms, which would raise its levels. In two bulk cells of amorphous IGZO, anneals gained 0.5 to 0.9 eV, though much of that may have been the glass's own ageing."], "members": [{"member": "4.7 Å into the amorphous ZrO₂ from interface 3, the second interface of SiO₂ with ZrO₂ (at O193, which was bonded to three Zr)", "note": "In HSE06's charge +2 every held start rebonded, so that the defect left the site at which it was made, or spread into the glass. A level to a charge that stayed includes that rearrangement, which needn't be undone when the carrier returns. In a cell of twice the area, charge −1 relaxed to other bonds, which is part of its change there.", "HSE06": 7.62, "HISS": 8.25}, {"member": "0.8 Å into the amorphous SiO₂ from interface 3, the second interface of SiO₂ with ZrO₂ (at O145, which was bonded to two Zr and one Si)", "note": "In r²SCAN charge 0 lies 0.70 eV lower, by its relaxation alone, once the defect has moved to a site nearby, which isn't counted here. A cell of twice the area moves HSE06's energy of charge +2 by -0.18 eV, so the values aren't converged to better than that.", "HSE06": 7.33, "HISS": 8.01, "r²SCAN": 7.21}], "agreement": {"margin": 0.05, "all methods": {"on_each_member's_sign": {"agree": 2, "disagree": 0}, "on_each_pair's_order": {"agree": 1, "disagree": 0}}, "HISS against HSE06": {"on_each_member's_sign": {"agree": 2, "disagree": 0}, "on_each_pair's_order": {"agree": 1, "disagree": 0}, "mean_difference": 0.655, "mean_absolute_difference_as_percent_of_the_mean_size": 8.8, "mean_absolute_difference_in_changes_between_members_as_percent_of_their_mean_size": 17.2}}}, {"quantity": "the level +2/0, in eV over the valence edge of Si", "methods_and_checks": ["Plane-wave PAW DFT, with waves that fade out about a cutoff of 510 eV and end at 561, the one k-point (¼, ¼, ¼) and 0.01 eV of Gaussian smearing. The meta-GGA r²SCAN and the screened hybrid HSE06 each relaxed all the atoms, at a fixed lattice. Each cell is a periodic stack of 200 to 350 atoms or so, and a charge's images are corrected for in a model of layered dielectrics. Each charge has the lowest form that a search found near that site with the charge kept at the defect. Where a level lies outside the stack's gap, one of its charges is only metastable, and may lie several eV over a form that gives its carrier to the bands. A layer's band edges are calculated apart, in the same functional on a k-mesh, and lined up by the potential at its inner atoms. They are the bulk material's, and lack a thin layer's confinement, though a monolayer's are those of the lone sheet. A crystal's have r²SCAN's shift from spin–orbit coupling, which nothing else has, and a glass's lie in the tails of its bands. Against 10 measured levels of dangling bonds at Si and SiC under SiO₂, HSE06 was 0.58 eV off on average (28% of the gap). That failed our check, as it did no better between like cases than predicting no change. On Si its +1/0 levels were on average 0.31 eV too low (28%), and its 0/−1 levels 0.13 eV too high (12%). On SiC those of a C adatom over a second-layer C, which may not be the measured centre, were 2.01 eV too high (62%). Against 46 measured levels of main-group defects in bulk crystals, placed in the middle of such stacks' channels, HSE06 gave a value for 43, and was 0.13 eV off on average (7% of the gap). That missed our marks, but beat predicting no change between like cases. Against 24 measured levels of transition metals placed likewise, HSE06 was 0.18 eV off on average (13% of the gap). That passed our check. Against 9 measured levels in insulators, which are less surely assigned, HSE06 gave a value for 7, and was 0.54 eV off on average (8% of the insulator's calculated gap), mostly too low. That missed our marks, but beat predicting no change between like cases. Against 36 measured valence offsets at insulators, HSE06 was 0.73 eV off on average (36% of their size), mostly too low. That missed our marks, but beat predicting no change between like cases. HSE06's isotropic hyperfine couplings were a median of 22% from 9 measured ones. That missed our marks, but beat predicting no change between like cases. No vacancy was annealed. An ionic glass can close up around an ionised one, so charge +2 may reach lower forms, which would raise its levels. In two bulk cells of amorphous IGZO, anneals gained 0.5 to 0.9 eV, though much of that may have been the glass's own ageing."], "members": [{"member": "3.7 Å into the amorphous ZrO₂ from interface 3, the second interface of SiO₂ with ZrO₂ (at O247, which was bonded to three Zr)"}, {"member": "2.8 Å into the amorphous ZrO₂ from interface 3, the second interface of SiO₂ with ZrO₂ (at O146, which was bonded to four Zr)", "note": "In HSE06's charge +2 every held start rebonded, so that the defect left the site at which it was made, or spread into the glass. A level to a charge that stayed includes that rearrangement, which needn't be undone when the carrier returns.", "HSE06": 0.77, "HISS": 0.93, "TASK": 0.56}, {"member": "0.1 Å into the amorphous ZrO₂ from interface 3, the second interface of SiO₂ with ZrO₂ (at O235, which was bonded to two Zr and one Si)", "HSE06": 0.19, "HISS": 0.35, "TASK": 0.08, "r²SCAN": -0.1}, {"member": "0.4 Å into the amorphous SiO₂ from interface 3, the second interface of SiO₂ with ZrO₂ (at O186, which was bonded to two Zr and one Si)", "note": "In a cell of twice the area, charge +1 relaxed to other bonds, which is part of its change there.", "HISS": 0.06, "TASK": -0.33, "r²SCAN": -0.38}, {"member": "0.8 Å into the amorphous SiO₂ from interface 3, the second interface of SiO₂ with ZrO₂ (at O145, which was bonded to two Zr and one Si)", "note": "In r²SCAN charge 0 lies 0.70 eV lower, by its relaxation alone, once the defect has moved to a site nearby, which isn't counted here. A cell of twice the area moves HSE06's energy of charge +2 by -0.18 eV, so the values aren't converged to better than that.", "HSE06": 0.38, "HISS": 0.57, "TASK": 0.17, "r²SCAN": 0.05}, {"member": "1.7 Å into the amorphous SiO₂ from interface 3, the second interface of SiO₂ with ZrO₂ (at O209, which was bonded to two Si)", "note": "In charge +2 the atoms ended in different forms in HSE06 and r²SCAN, so part of their difference is one of structure. In HSE06's charge +2 the stack has rebonded well beyond the defect, and an atom over 5 Å away has moved by over 1 Å. Its energy and levels include that rearrangement. In HSE06's charge +2 the atoms that have moved or rebonded reach nearly or right across the cell, so that form may need its own periodic images. ", "HSE06": 0.15, "HISS": 0.32, "TASK": 0.17, "r²SCAN": -0.22}, {"member": "2.3 Å into the amorphous SiO₂ from interface 3, the second interface of SiO₂ with ZrO₂ (at O223, which was bonded to two Si)", "note": "In HSE06's charge +2 the stack has rebonded well beyond the defect, and an atom over 5 Å away has moved by over 1 Å. Its energy and levels include that rearrangement. In HSE06's charge +2 the atoms that have moved or rebonded reach nearly or right across the cell, so that form may need its own periodic images. A cell of twice the area gave no check of it.", "HSE06": -0.1, "HISS": 0.1, "r²SCAN": -0.53}]}]}